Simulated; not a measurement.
{"formula": "CsPdI2Br6", "space_group": "C2", "property": "effective masses", "method": {"name": "r²SCAN+rVV10 without spin–orbit coupling or phonons, as the bare bands' conductivity masses, averaged over each edge's carriers at 300 K", "program": "The DFT code and BoltzTraP2 26.3.1", "known_error": "We have no test on magnets or on bands as narrow as its holes', whose masses depend strongly on the functional, and whose real carriers often hop as small polarons."}, "notes": ["A carrier's mass is the harmonic mean over directions.", "The distance to the next band is the least at one k-point, among the states within 0.1 eV of the edge.", "Spin–orbit coupling on its heavy atoms can change the masses markedly.", "The moments are held in their order, which a real crystal may have lost at 300 K. Another order, even of nearly the same energy, can halve or double a heavy mass.", "The remaining notes are on the crystal's structure and ground state.", "Without a U, the gap in r²SCAN+rVV10 of a compound with moments on an open d shell can be several times too narrow.", "r²SCAN+rVV10 can choose the wrong magnetic order, or give one to a crystal that really has none."], "caution": "Some of these results are doubtful; see the notes after them.", "structure": {"cell": {"a": 11.67, "b": 11.123, "c": 8.231, "beta": 129.95}, "sites": [["Cs", "2a", 0, 0, 0], ["Pd", "2b", 0, 0.5286, 0.5], ["I", "4c", 0.2329, 0.8706, 0.6708], ["Br", "4c", 0.1425, 0.3684, 0.7621], ["Br", "4c", 0.1544, 0.6799, 0.7981], ["Br", "4c", 0.1986, 0.5666, 0.4312]], "relaxed_in": "r²SCAN+rVV10", "starting_structure": "a calculated one from the Alexandria database"}, "values": {"electron_mass_mₑ": 1.6, "electron_masses_by_direction_mₑ": {"at 6° from the normal to the ab plane": 1.1, "along b": 1.3, "at 6° from a": 9.3}, "electron_density_of_states_mass_mₑ": 2.4, "effective_density_of_conduction_states_at_300_K_per_cm3": 9.1e+19, "distance_to_the_next_conduction_band_of_its_spin_eV": 0.08, "hole_mass_mₑ": 8.4, "hole_masses_by_direction_mₑ": {"at 4° from a": 4.1, "at 4° from the normal to the ab plane": 14, "along b": 23}, "hole_density_of_states_mass_mₑ": 7.8, "effective_density_of_valence_states_at_300_K_per_cm3": 5.5e+20, "distance_to_the_next_valence_band_of_its_spin_eV": 0.25}, "ground_state": {"method": "r²SCAN+rVV10", "program": "dft", "energy_above_hull_meV_per_atom": 104, "magnetic_order": "antiferromagnetic"}, "notes_on_the_results": {"notes": ["The gap of these bands, 0.52 eV, is well under HSE06's, 1.28, so their edges may be other states than the real ones, or have other shapes.", "The magnetic cell is twice as large as the crystal's primitive cell. That folds the bands, so the next band can be the same one, brought from another wavevector.", "The remaining notes are on the crystal's structure and ground state.", "The crystal's relaxation began in space group P1 with 10 atoms in the primitive cell, and ended within 0.03 Å of the higher symmetry of space group C2.", "Started from a learned potential's guess instead, DFT relaxes the crystal into another form, with space group P1 and 37.25 Å³ per atom, which is 7 meV per atom lower, and which the energy above the hull doesn't count.", "The spins lie 8.0 Å or more apart and hardly couple, so they would be paramagnetic at all but the lowest temperatures."]}, "run_times": {"this_property": ["r²SCAN+rVV10 single point with band energies, 7 runs (20 atoms, 75 k-points, spin-polarised): from 37 s (bands at 1 k-point) to 7.0 min (bands at 320 k-points) on 16 vCPUs, summing to 26 min.", "BoltzTraP2, band interpolation and Boltzmann transport (20 atoms, 12 bands, 553 irreducible k-points): 18 s on 4 vCPUs (Intel Xeon).", "Together these used 7.0 vCPU-hours."]}}